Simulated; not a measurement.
{"material": "amorphous La₅₃Ta₂₇Al₁₅Hf₅ oxide", "nominal_atomic_percent": {"Al": 5.37, "Hf": 1.79, "La": 18.96, "O": 64.22, "Ta": 9.66}, "how_its_cells_were_made": "The learned potential PET-MAD-S 1.6 cooled 6 melts of about 100 atoms (starting temperature 4200 to 4300 K) at 92 to 96 K/ps, with its pressure corrected to DFT's, to 45% of their starting temperature, and then to 300 K in a few ps. VASP, in r²SCAN+rVV10 without spin, then relaxed each glass's atoms and volume at 0 K. Springs kept the hot anions from pairing. So fast a quench leaves more disorder than a real glass has, and the composition may really crystallise or unmix.", "cell": "Number 2 of 6. One cell's values scatter about the glass's.", "atoms_in_the_cell": {"Al": 6, "Hf": 2, "La": 19, "O": 64, "Ta": 9}, "structure": {"method": "A learned potential's quench, last relaxed in r²SCAN+rVV10 by our DFT code.", "cubic_cell_side_angstrom": 11.352, "positions_angstrom": {"Al": [[4.24, 0.23, 9.03], [1.43, 7.37, 7.78], [0.77, 4.5, 6.71], [2.57, 2.69, 8.88], [6.13, 4.98, 4.41], [7.8, 10.23, 5.69]], "Hf": [[5.49, 7.74, 4.62], [10.44, 3.92, 3.96]], "La": [[6.48, 3.21, 9.86], [7.55, 1.76, 4.07], [10.35, 7.73, 10.02], [2.31, 9.39, 4.42], [4.65, 3.08, 1.87], [4.17, 8.4, 8.38], [2.35, 5.52, 3.57], [4.84, 7.08, 1.55], [4.42, 4.69, 7.13], [0.93, 10.8, 7.64], [1.88, 1.84, 3.87], [10.74, 11.08, 10.98], [6.87, 10.52, 10.29], [8.32, 9.17, 1.8], [2.35, 9.06, 11.34], [2.67, 5.49, 10.41], [10.2, 2.85, 9.33], [10.49, 7.65, 5.61], [8.42, 5.31, 1.44]], "O": [[3.63, 9.93, 2.0], [8.98, 3.06, 5.41], [9.38, 0.29, 1.92], [1.09, 10.09, 9.81], [6.68, 0.21, 5.74], [8.68, 10.79, 4.31], [8.12, 3.48, 8.19], [6.66, 8.27, 9.03], [9.09, 3.19, 2.53], [1.36, 3.03, 10.09], [9.62, 7.23, 1.12], [0.78, 3.87, 5.06], [6.39, 10.8, 1.33], [3.6, 5.11, 1.45], [6.58, 6.37, 3.41], [10.7, 5.72, 2.84], [6.77, 7.89, 0.41], [3.39, 3.46, 3.71], [8.64, 6.57, 7.32], [1.35, 7.3, 9.65], [5.04, 0.83, 3.65], [8.67, 3.58, 11.21], [3.74, 7.61, 3.65], [4.62, 5.68, 4.98], [9.66, 5.44, 5.17], [8.5, 1.02, 10.61], [0.86, 7.58, 3.97], [0.58, 3.44, 2.58], [0.08, 8.92, 0.7], [4.23, 10.15, 10.05], [10.75, 1.48, 4.17], [5.66, 1.09, 9.6], [0.92, 6.23, 6.5], [6.34, 3.59, 3.46], [7.49, 8.48, 5.33], [5.61, 7.53, 6.69], [0.98, 10.94, 2.94], [4.78, 2.17, 6.38], [6.9, 4.8, 5.99], [10.78, 2.06, 0.38], [3.08, 6.37, 8.06], [8.22, 9.67, 7.34], [2.09, 3.65, 7.49], [2.28, 8.79, 6.98], [4.7, 10.78, 7.49], [6.89, 2.07, 1.32], [10.8, 0.78, 8.8], [10.26, 8.94, 3.13], [11.11, 8.27, 7.78], [6.2, 8.84, 2.96], [2.79, 0.24, 5.47], [2.49, 2.16, 1.26], [2.74, 0.99, 8.63], [0.65, 4.93, 0.28], [8.41, 6.22, 10.24], [5.99, 5.52, 8.83], [8.97, 9.57, 10.76], [4.77, 9.81, 4.74], [4.32, 7.25, 10.61], [4.03, 3.58, 9.41], [10.55, 4.29, 7.5], [6.23, 5.19, 0.25], [1.77, 7.2, 1.56], [11.28, 10.2, 5.35]], "Ta": [[5.2, 10.47, 2.75], [7.4, 7.94, 7.27], [8.69, 4.49, 6.64], [6.61, 6.59, 10.29], [11.32, 7.51, 2.16], [8.68, 1.93, 0.95], [10.62, 11.01, 3.76], [0.95, 3.14, 0.73], [4.69, 0.43, 5.86]]}}, "density": {"method": "The volume that VASP's r²SCAN+rVV10 gave after the learned potential's quench.", "known_error": "It was 4% from the measured density (root mean square) in 45 oxide glasses and dense films.", "g_per_cm3": 6.6}, "thermal_conductivity": {"method": "Calculated by the harmonic theory of Allen and Feldman, in r²SCAN+rVV10 without spin, by our plane-wave PAW DFT code. That relaxed the cell's atoms again at its volume, to 0.003 eV/Å, and found its force constants by perturbation theory, at 500 eV and Γ. They were interpolated to 4×4×4 wavevectors, with the long-ranged forces of the Born charges. A mode's diffusivity sums its couplings to the others by the heat flux, and we gave that sum's delta function a Gaussian's standard deviation of 0.98 meV, which is four spacings of the lower half of the modes. The modes have Bose–Einstein statistics, and the structure is frozen at every temperature. Anharmonicity, the long free paths of sound waves, any electrons' heat and a film's interfaces are left out.", "known_error": "It usually reads low, and it failed its check on films. For about 55 bulk oxide glasses at room temperature, it gave a median 0.8 of the measured value, and 0.65 to 1.1 for eight in ten. About a quarter of those were measured as diffusivities, which we multiplied by our own heat capacities. For 19 oxide and nitride films the median was 0.8 too, but that range was 0.5 to 1.6, and it predicted the changes between one laboratory's films no better than assuming none. In–Zn and In–Ga–Zn oxides read 0.45 to 0.75, and no oxide of Hf or Zr could be checked. Other temperatures are nearly unchecked, and the cold values can be much lower still, as Si₃N₄'s was at 100 K.", "at_300_k_w_per_m_k": 0.707, "along_x_y_and_z_at_300_k_w_per_m_k": [0.722, 0.711, 0.687], "by_temperature_w_per_m_k": {"100 K": 0.385, "150 K": 0.511, "200 K": 0.6, "250 K": 0.663, "300 K": 0.707, "400 K": 0.761, "500 K": 0.791, "600 K": 0.809}}, "dielectric_response": {"method": "Perturbation theory in r²SCAN+rVV10 by our DFT code, on a shifted 2×2×2 mesh, with the ions' part from the harmonic modes at Γ. One soft mode can dominate that part in a cell.", "known_error": "These weren't themselves checked against measurements. In 356 oxide cells both constants were a median 2% above those of a method in VASP, whose static constant erred by about 25% against measured oxides. That one was 1.6 to 1.8 times too high for five of nine films with much La or Zr, and only 0.4 to 0.6 of the four highest measured constants, those of Nb₂O₅, SrTa₂O₆, LaLuO₃ and a bismuth borate.", "electronic_dielectric_constant": 4.03, "static_dielectric_constant": 25.0, "mean_born_charges_e": {"Al": 2.75, "Hf": 4.96, "La": 4.16, "O": -2.41, "Ta": 5.38}}, "run_times": ["r²SCAN+rVV10 relaxation, perturbation theory with a field and Allen–Feldman sums in our DFT code (100 atoms): 701 s on 16 vCPUs (AMD EPYC)."]}